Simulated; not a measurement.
{"formula": "Pt2Zn", "space_group": "P2/m", "property": "orbital make-up of the electronic states", "method": {"name": "r²SCAN, with Löwdin's projections of the states", "program": "our DFT code", "known_error": "In our tests on 61 crystals, our DFT code and VASP agreed within 0.05 eV on a centre and 1 point on a share nine times in ten, but another choice of orbitals often changes a share by 10 to 60% of itself, and typically moves a centre by 0.1 eV, or by 0.3 for an early metal's d and 0.7 for a metal's p."}, "notes": ["Our DFT code projects the states on free atoms' orbitals, made orthogonal by Löwdin's method, and our own script averages over energy, so counts and shares are approximate.", "A shell's centre is the mean energy of the middle 80% of its filled states, over all its element's atoms, and its marks are the means around their 10% and 90% points. Its count includes its share of the bonds, so a formally empty shell has one too.", "In our tests against measurement (in arXiv:1505.05245 and arXiv:2007.11150), r²SCAN put the d states of Zn and Cd 1.6 to 3.2 eV too high.", "Energies are from the Fermi level, and states are counted down to −12 eV, or −17 for Zn 3d. A shell may have gaps between its marks, so its centre is a mean and needn't be a level. Weight in a distant band can pull a mark far out, and the centre too.", "Densities of states are of both spins, and are converged to about 5%, except beside narrow peaks and in dips. Those at the Fermi level are averaged over about 0.1 eV, so beside a steep edge they take in its tail.", "The rest of the states lies in shells that aren't named, such as most elements' outer s, or in no orbital, as between the atoms. Most metals' empty p shells aren't projected on, so their neighbours' counts and shares take in part of that weight.", "These states are calculated without spin–orbit coupling, which would split Pt 5d."], "structure": {"cell": {"a": 4.654, "b": 2.807, "c": 6.715, "beta": 94.7}, "sites": [["Pt", "1a", 0, 0, 0], ["Pt", "1e", 0.5, 0.5, 0], ["Pt", "2m", 0.294, 0, 0.6501], ["Zn", "2n", 0.1981, 0.5, 0.3247]], "relaxed_in": "r²SCAN", "starting_structure": "a calculated one from the Open Quantum Materials Database"}, "values": {"filled_shells": {"Pt 5d": {"electrons_per_atom": 9.1, "centre_eV": -3.26, "lower_mark_eV": -6.0, "upper_mark_eV": -1.0}, "Zn 3d": {"electrons_per_atom": 10.0, "centre_eV": -7.24, "lower_mark_eV": -7.7, "upper_mark_eV": -6.0}}, "states_at_the_fermi_level_per_eV_per_atom": 0.48, "mean_states_per_eV_per_atom_in_ranges_from_the_fermi_level": {"−1.5 to 0 eV": 0.84, "−0.3 to 0 eV": 0.56, "0 to 0.3 eV": 0.42, "0 to 1.5 eV": 0.31}, "shares_at_the_fermi_level_percent": {"Pt 5d": 78, "Zn 3d": 1, "the rest": 22}, "states_at_the_fermi_level_per_eV_per_atom_of_its_element": {"Pt 5d": 0.56, "Zn 3d": 0.009}}, "ground_state": {"method": "r²SCAN", "program": "our DFT code", "energy_above_hull_meV_per_atom": 0, "magnetic_order": "none"}, "notes_on_the_results": {"notes": ["Within 1.5 eV of the Fermi level the density of states, per eV and atom and averaged over about 0.1 eV, is highest (1.46) at the lower end of that range. Within 1.5 eV of the Fermi level it is lowest (0.26) at +1.25 eV."]}, "run_times": {"this_property": ["Our DFT code, r²SCAN single point with density of states (6 atoms, 624 k-points, 3,220-point k-mesh for the density of states): 26 s on 16 vCPUs (AMD EPYC)."]}}